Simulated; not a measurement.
{"formula": "Ba3Co3(TeO6)(PO4)2", "space_group": "P321", "property": "band gap and magnetic moments under pressure", "method": {"name": "r²SCAN+U (U = 2.3 eV on Co), from cells of slightly less and more volume with the shape and atoms relaxed, at 0 K", "program": "dft", "known_error": "In our tests of r²SCAN on nine mostly stiff crystals without moments, the gap's dE/d ln V was on average 1.0 eV from the measured one and its dE/dP 7 meV per GPa, though a soft crystal's error per GPa can be many times that, and those tests say nothing of a magnet's slopes."}, "notes": ["The slopes leave out spin–orbit coupling, which can change them.", "The remaining notes are on the crystal's structure and ground state.", "In our tests on oxides, the gap in r²SCAN with a U missed measured ones by 0.5 eV on average, and was about as often too wide as too narrow.", "r²SCAN+U can choose the wrong magnetic order, or give one to a crystal that really has none."], "values": {"gap_slope_with_pressure_meV_per_GPa": 17.7, "gap_slope_with_log_volume_eV": -1.45, "least_direct_gap_slope_with_log_volume_eV": -1.58, "log_moment_slope_with_log_volume": 0.01, "hydrostatic_bulk_modulus_GPa": 81.7}, "structure": {"cell": {"a": 8.497, "c": 5.322}, "sites": [["Ba", "3e", 0.4363, 0, 0], ["Co", "3f", 0.7636, 0, 0.5], ["P", "2d", "1/3", "2/3", 0.5384], ["Te", "1a", 0, 0, 0], ["O", "2d", "1/3", "2/3", 0.2512], ["O", "6g", 0.0938, 0.2146, 0.2088], ["O", "6g", 0.1899, 0.7093, 0.6485]], "relaxed_in": "r²SCAN+U (U = 2.3 eV on Co)", "starting_structure": "a calculated one from the Alexandria database"}, "ground_state": {"method": "r²SCAN+U", "program": "dft", "energy_above_hull_meV_per_atom": 1, "band_gap_eV": 3.36, "band_gap_with_spin_orbit_eV": 3.35, "magnetic_order": "antiferromagnetic"}, "notes_on_the_results": {"notes": ["With 2% less and more volume (steps of 0.02 in ln V), and the shape and atoms relaxed, in the same magnetic order, the pressure changes by +1.68 and −1.58 GPa, which is a bulk modulus of 81.7 GPa. Each 1% of volume changes a by 0.46% and c by 0.09%.", "The r²SCAN+U gap changes by +29 meV when squeezed and by −29 meV when stretched, so dE/d ln V is −1.45 eV and dE/dP is 17.7 meV per GPa.", "The least direct gap changes by +32 meV when squeezed and by −32 meV when stretched, so its dE/d ln V is −1.58 eV and its dE/dP is 19.4 meV per GPa.", "The integral of the spin density's size, which is 0.39 μB per atom, changes by −0.03% when squeezed and by +0.02% when stretched, so d ln m/d ln V is 0.01."]}, "run_times": {"this_property": ["r²SCAN+U relaxation in a fixed cell, 7 runs (46 atoms, 72 k-points, spin-polarised): from 2.1 min (4 steps) to 3.1 min (6 steps) on 16 vCPUs (AMD EPYC), summing to 18 min.", "r²SCAN+U single point with band energies, 3 runs (46 atoms, 72 k-points, bands at 27 k-points, spin-polarised): 83 s to 1.8 min each on 16 vCPUs (AMD EPYC), summing to 5.0 min.", "Together these used 6.2 vCPU-hours."]}}